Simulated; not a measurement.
{"formula": "C12H8Br2CuN2O5", "space_group": "P-1", "property": "effective masses", "method": {"name": "r²SCAN+rVV10 without spin–orbit coupling or phonons, as the bare bands' conductivity masses, averaged over each edge's carriers at 300 K", "program": "The DFT code and BoltzTraP2 26.3.1"}, "notes": ["A carrier's mass is the harmonic mean over directions.", "The distance to the next band is the least at one k-point, among the states within 0.1 eV of the edge.", "The moments are held in their order, which a real crystal may have lost at 300 K. Another order, even of nearly the same energy, can halve or double a heavy mass.", "Values are capped at 50 mₑ. A heavier mass is only rough, and the interpolation's noise can make it far too light.", "Coordinates of k are in the reciprocal axes of the conventional cell.", "The remaining notes are on the crystal's structure and ground state.", "r²SCAN binds monovalent Cu in oxides too weakly against divalent Cu and the metal, by about 0.1 eV for each Cu atom in our test against measurement. So it makes Cu₂O unstable against CuO and Cu, though the real one is stable.", "Without a U, the gap in r²SCAN+rVV10 of a compound with moments on an open d shell can be several times too narrow.", "r²SCAN+rVV10 can choose the wrong magnetic order, or give one to a crystal that really has none."], "caution": "Some of these results are doubtful; see the notes after them.", "structure": {"cell": {"a": 6.765, "b": 8.934, "c": 11.436, "alpha": 87.28, "beta": 84.48, "gamma": 76}, "sites": [["N", "2i", 0.1168, 0.3037, 0.3347], ["N", "2i", 0.2585, 0.0631, 0.1259], ["H", "2i", 0.1068, 0.7938, 0.4079], ["H", "2i", 0.1521, 0.4727, 0.8981], ["H", "2i", 0.1506, 0.3254, 0.668], ["H", "2i", 0.2675, 0.5385, 0.7855], ["H", "2i", 0.2479, 0.8871, 0.874], ["H", "2i", 0.3761, 0.6522, 0.0007], ["H", "2i", 0.3877, 0.4317, 0.5227], ["H", "2i", 0.4448, 0.6929, 0.207], ["Cu", "2i", 0.133, 0.2984, 0.1616], ["C", "2i", -0.0055, 0.2459, 0.4123], ["C", "2i", -0.0026, 0.2545, 0.533], ["C", "2i", 0.1409, 0.3219, 0.574], ["C", "2i", 0.1668, 0.185, 0.9386], ["C", "2i", 0.232, 0.0409, 0.0128], ["C", "2i", 0.255, 0.3708, 0.3749], ["C", "2i", 0.2728, 0.8962, 0.9651], ["C", "2i", 0.2728, 0.3799, 0.4935], ["C", "2i", 0.3367, 0.9385, 0.1893], ["C", "2i", 0.3447, 0.7671, 0.0353], ["C", "2i", 0.3809, 0.7886, 0.1497], ["C", "2i", 0.3918, 0.4295, 0.2812], ["O", "2i", 0.1531, 0.5647, 0.8476], ["O", "2i", 0.1451, 0.3125, 0.9929], ["O", "2i", 0.1455, 0.1761, 0.8342], ["O", "2i", 0.3605, 0.4127, 0.176], ["O", "2i", 0.4745, 0.5104, 0.6862], ["Br", "2i", 0.1761, 0.8662, 0.6466], ["Br", "2i", 0.4069, 0.9626, 0.343]], "relaxed_in": "r²SCAN+rVV10", "starting_structure": "a measured one from the Crystallography Open Database"}, "values": {"electron_mass_mₑ": "over 50", "electron_masses_by_direction_mₑ": {"at 2° from a": "over 50", "at 12° from [011]": "over 50", "at 13° from [01−1]": "over 50"}, "electron_density_of_states_mass_mₑ": 18, "effective_density_of_conduction_states_at_300_K_per_cm3": 1.9e+21, "conduction_bottom_at": "zone-boundary point k = (0.5, 0.5, 0)", "distance_to_the_next_conduction_band_of_its_spin_eV": 1.14, "hole_mass_mₑ": "over 50", "hole_masses_by_direction_mₑ": {"along a": 46, "at 7° from the normal to the ab plane": "over 50", "at 5° from the normal to the ac plane": "over 50"}, "hole_density_of_states_mass_mₑ": 17, "effective_density_of_valence_states_at_300_K_per_cm3": 1.7e+21, "valence_top_at": "zone-boundary point k = (0, 0.5, 0.5)", "distance_to_the_next_valence_band_of_its_spin_eV": 0.23}, "ground_state": {"method": "r²SCAN+rVV10", "program": "dft", "energy_above_hull_meV_per_atom": 265, "magnetic_order": "antiferromagnetic", "kind_of_order_is_decided_in_this_method": false}, "notes_on_the_results": {"notes": ["Electrons, whose edge lies at the zone-boundary point k = (0.5, 0.5, 0): 77 mₑ at 2° from a, 1200 at 12° from [011] and 1300 at 13° from [01−1], with a harmonic mean of 200. Their density-of-states mass, with all bands and valleys, is 17.9 mₑ. At the edge's own wavevector, the next band of its spin lies 1.23 eV higher. Among the states within 0.1 eV of the edge, that vertical distance falls to about 1.14 eV.", "Holes, whose edge lies at the zone-boundary point k = (0, 0.5, 0.5): 46.0 mₑ along a, 1200 at 7° from the normal to the ab plane and 6100 at 5° from the normal to the ac plane, with a harmonic mean of 130. Their density-of-states mass, with all bands and valleys, is 16.9 mₑ. At the edge's own wavevector, the next band of its spin lies 0.25 eV lower. Among the states within 0.1 eV of the edge, that vertical distance falls to about 0.23 eV.", "HSE06 puts the valence top at zone-boundary point k = (0, 0, 0.5), so the holes' masses may differ from these.", "The gap of these bands, 1.58 eV, is well under HSE06's, 3.85, but HSE06 can overstate the gaps of such compounds, so either may be the nearer.", "The remaining notes are on the crystal's structure and ground state.", "Its volume ends 5% smaller than in the measured structure from which it began. The calculation leaves out thermal and zero-point expansion.", "The magnetic order is undecided, since the lowest states are too close to rank with confidence.", "The gap depends on the order: in r²SCAN+rVV10 and on the same k-points, another state, with a net moment of 1.0 μB per formula unit, has a gap that is 0.06 eV narrower."], "on_the_method": {"known_error": "We have no test on magnets or on crystals of molecules or on bands as narrow as its electrons' and holes', whose masses depend strongly on the functional, and whose real carriers often hop as small polarons."}}, "run_times": {"this_property": ["r²SCAN+rVV10 single point with band energies, 4 runs (60 atoms, 72 k-points, spin-polarised): from 2.7 min (bands at 40 k-points) to 9.3 min (bands at 320 k-points) on 16 vCPUs (Intel Xeon), summing to 23 min.", "BoltzTraP2, band interpolation and Boltzmann transport (60 atoms, 8 bands, 46 irreducible k-points): 4 s on 4 vCPUs (AMD EPYC).", "Together these used 6.0 vCPU-hours."]}}